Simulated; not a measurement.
{"formula": "Bi4V2O11", "space_group": "P2/c", "property": "electric field gradients and quadrupole couplings", "method": {"name": "r²SCAN", "program": "dft", "known_error": "In our tests on 74 crystals, 83 quadrupole couplings of various elements lay typically 10% from the measured ones, and within 25% four times in five, though small ones can be far off."}, "notes": ["The gradients are for atoms at rest. Vzz is the tensor's principal value of largest size. A coupling is the size of eQVzz/h, for the isotope's tabulated quadrupole moment Q (Stone, IAEA, INDC(NDS)-0833, 2021, and for Bi arXiv:2503.19488). A site's number counts its element's sites in the structure's order. The gradients are calculated with harder PAW data than usual, which can change the gradients at elements other than Bi by about a tenth.", "Spin–orbit coupling is left out, which can move the gradients at and beside Bi. In our tests it moved some heavy elements' by next to nothing, and Bi's in Bi₂Se₃ by over half.", "The remaining notes are on the crystal's structure and ground state.", "With spin–orbit coupling a gap in r²SCAN is usually too narrow, so it needn't be nearer the real one than the gap without."], "caution": "Some of these results are doubtful; see the notes after them.", "values": {"sites": {"Bi1": {"Vzz_1e21_V_per_m2": 20.3, "asymmetry": 0.93, "Vzz_axis": "towards a neighbouring O", "isotope": "209Bi", "quadrupole_coupling_size_MHz": 207, "highest_NQR_line_MHz": 32.0}, "Bi2": {"Vzz_1e21_V_per_m2": -33.1, "asymmetry": 0.06, "Vzz_axis": "towards a neighbouring O", "isotope": "209Bi", "quadrupole_coupling_size_MHz": 337, "highest_NQR_line_MHz": 56.2}, "V": {"Vzz_1e21_V_per_m2": -4.13, "asymmetry": 0.31, "isotope": "51V", "quadrupole_coupling_size_MHz": 5.19, "highest_NQR_line_MHz": 1.1}, "O1": {"Vzz_1e21_V_per_m2": 4.28, "asymmetry": 0.38, "isotope": "17O", "quadrupole_coupling_size_MHz": 2.65, "highest_NQR_line_MHz": 0.774}, "O2": {"Vzz_1e21_V_per_m2": 0.96, "asymmetry": 0.54, "isotope": "17O", "quadrupole_coupling_size_MHz": 0.594, "highest_NQR_line_MHz": 0.17}, "O3": {"Vzz_1e21_V_per_m2": 2.97, "asymmetry": 0.95, "isotope": "17O", "quadrupole_coupling_size_MHz": 1.84, "highest_NQR_line_MHz": 0.489}, "O4": {"Vzz_1e21_V_per_m2": -3.93, "asymmetry": 0.39, "isotope": "17O", "quadrupole_coupling_size_MHz": 2.43, "highest_NQR_line_MHz": 0.709}, "O5": {"Vzz_1e21_V_per_m2": -1.11, "asymmetry": 0.28, "isotope": "17O", "quadrupole_coupling_size_MHz": 0.685, "highest_NQR_line_MHz": 0.202}, "O6": {"Vzz_1e21_V_per_m2": -4.27, "asymmetry": 0.46, "isotope": "17O", "quadrupole_coupling_size_MHz": 2.64, "highest_NQR_line_MHz": 0.763}, "O7": {"Vzz_1e21_V_per_m2": 2.13, "asymmetry": 0.15, "isotope": "17O", "quadrupole_coupling_size_MHz": 1.32, "highest_NQR_line_MHz": 0.394}, "O8": {"Vzz_1e21_V_per_m2": -4.2, "asymmetry": 0.38, "isotope": "17O", "quadrupole_coupling_size_MHz": 2.6, "highest_NQR_line_MHz": 0.758}}}, "structure": {"cell": {"a": 5.587, "b": 5.639, "c": 15.587, "beta": 92.8}, "sites": [["Bi", "4g", 0.2301, 0.303, 0.17], ["Bi", "4g", 0.2784, 0.2102, 0.8302], ["V", "4g", 0.2302, 0.2276, 0.4897], ["O", "2a", 0, 0, 0], ["O", "2e", 0, 0.0452, 0.25], ["O", "2e", 0, 0.5387, 0.25], ["O", "2f", 0.5, 0.0108, 0.25], ["O", "2f", 0.5, 0.522, 0.25], ["O", "4g", 0.108, 0.4418, 0.4273], ["O", "4g", 0.348, 0.3348, 0.5857], ["O", "4g", 0.4392, 0.1183, 0.4269]], "relaxed_in": "r²SCAN", "starting_structure": "a calculated one from the Alexandria database"}, "ground_state": {"method": "r²SCAN", "program": "dft", "energy_above_hull_meV_per_atom": 28, "magnetic_order": "none"}, "notes_on_the_results": {"notes": ["By Löwdin's projections, Bi1's p orbital along the axis of Vzz holds 0.50 electrons, and the two across it 0.54 each on average; Bi2's p orbital along the axis of Vzz holds 0.56 electrons, and the two across it 0.51 each on average. These counts move charge from anions to cations, so they compare only between sites with like neighbours, and to about 0.03 electron. In our tests an imbalance of under 0.2 electron followed the gradient poorly.", "Where the asymmetry is near 1, Vzz's sign and axis say little.", "The remaining notes are on the crystal's structure and ground state.", "Such an estimate is often off by about 10 meV per atom. The estimate rests on a structure that a learned potential relaxed, and DFT didn't.", "Another structure of this formula, one from the Materials Project in space group P2_1/c, lies 22 meV per atom below the crystal.", "The ground state's band edges weren't searched for again with spin–orbit coupling, so its gap with that may be too wide.", "Without spin–orbit coupling, a wide gap in r²SCAN of an oxide of Bi is typically within about 10% of the measured edge of absorption."]}, "run_times": {"this_property": ["r²SCAN single point with electric field gradients (34 atoms, 105 k-points, 800 eV cutoff): 30 s on 16 vCPUs (AMD EPYC).", "r²SCAN single point (34 atoms, 105 k-points): 25 s on 16 vCPUs (Intel Xeon).", "Together these used 15 vCPU-minutes."]}}